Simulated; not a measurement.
{"formula": "C8H11N3O4", "space_group": "P2_1", "property": "refractive index and optical absorption", "method": {"name": "r²SCAN+rVV10 by independent particles, moved to HSE06's gap, without excitons, local fields, phonons or spin–orbit coupling", "program": "dft", "known_error": "In our tests on three crystals of molecules or rare-gas atoms the refractive index was 6 to 9% too high, partly because their relaxed cells are denser than the measured ones."}, "notes": ["Local fields, which are strong in a molecule or a molecular ion, would lower the index most along its bonds, and can halve the birefringence, though they hardly changed a carbonate's.", "The onsets rest on HSE06's gap, which is too narrow in such crystals, and leave out excitons, which lower a real edge and so take back much of that error, or reverse it. In our two tests, that gap lay 0.3 and 0.4 eV above the measured edge of absorption.", "Coordinates of k are in the reciprocal axes of the conventional cell.", "The remaining notes are on the crystal's structure and ground state.", "In a crystal of molecules, the gap in r²SCAN+rVV10 was typically 35 to 45% narrower than by G₀W₀ in our tests."], "structure": {"cell": {"a": 8.323, "b": 5.181, "c": 10.427, "beta": 102.2}, "sites": [["C", "2a", 0.1182, 0, 0.1978], ["C", "2a", 0.1443, 0.0314, 0.6394], ["C", "2a", 0.216, 0.8011, 0.1423], ["C", "2a", 0.2205, 0.1957, 0.8539], ["C", "2a", 0.2391, 0.2139, 0.5954], ["C", "2a", 0.3057, 0.5961, 0.2347], ["C", "2a", 0.322, 0.3798, 0.8176], ["C", "2a", 0.3321, 0.392, 0.6824], ["H", "2a", 0.0643, 0.8874, 0.7996], ["H", "2a", 0.0717, 0.8891, 0.5765], ["H", "2a", 0.1334, 0.7062, 0.06], ["H", "2a", 0.1823, 0.8097, 0.3538], ["H", "2a", 0.2014, 0.1833, 0.9533], ["H", "2a", 0.2437, 0.2214, 0.4926], ["H", "2a", 0.308, 0.9026, 0.0999], ["H", "2a", 0.3965, 0.5317, 1.0019], ["H", "2a", 0.4183, 0.5796, 0.5412], ["H", "2a", 0.4511, 0.7113, 0.8796], ["H", "2a", 0.493, 0.7049, 0.698], ["O", "2a", 0.048, 0.1763, 0.1288], ["O", "2a", 0.1109, 0.9765, 0.321], ["O", "2a", 0.2852, 0.5908, 0.3521], ["O", "2a", 0.3949, 0.4443, 0.188], ["N", "2a", 0.1372, 0.0245, 0.7666], ["N", "2a", 0.4168, 0.5377, 0.909], ["N", "2a", 0.429, 0.5646, 0.6396]], "relaxed_in": "r²SCAN+rVV10", "starting_structure": "a measured one from the Crystallography Open Database"}, "values": {"refractive_index_at_long_wavelengths": 1.76, "electronic_permittivity": 3.08, "refractive_index_at_589_nm": 1.81, "refractive_index_at_589_nm_by_polarisation": {"at 25° from a": 1.72, "along b": 1.81, "at 12° from c": 1.89}, "birefringence_at_long_wavelengths": 0.155, "birefringence_at_589_nm": 0.174, "abbe_number": 18, "onset_of_direct_absorption_at_1_per_μm_eV": 4.03, "onset_above_band_gap_eV": 0.1, "onset_of_direct_absorption_at_10_per_μm_eV": 4.03, "direct_absorption_at_589_nm_per_μm": 0, "efficiency_of_an_ideal_solar_cell_0.5_μm_thick_by_direct_absorption_percent": 0.0}, "ground_state": {"method": "r²SCAN+rVV10", "program": "dft", "energy_above_hull_meV_per_atom": 138, "magnetic_order": "none"}, "notes_on_the_results": {"notes": ["Every transition is moved up by 0.79 eV, which makes the least direct gap 4.03 eV, as in HSE06. The band gap in HSE06 is 3.93 eV, and without phonons nothing is absorbed between the two.", "The transition across r²SCAN+rVV10's least direct gap, at a point near k = (0, 0.4, 0), is weak: its Kane energy 2|p|²/m is 0.49 eV, as a mean over polarisations. The first transition at that point whose mean Kane energy is 1 eV or more lies 1.15 eV higher. But absorption is strong just above that gap, so the transition across the least direct gap doesn't describe the edge.", "Up to 11 eV, the mean ε₂, smoothed by 0.1 eV, has 6 peaks, of which the lowest in energy and the most prominent are 3.9 at 4.1 eV, 2.0 at 4.8 eV, 2.5 at 5.8 eV and 2.9 at 7.9 eV.", "The remaining notes are on the crystal's structure and ground state.", "Its volume ends 6% smaller than in the measured structure from which it began. The calculation leaves out thermal and zero-point expansion."]}, "run_times": {"this_property": ["HSE06 single point with band energies (52 atoms, 18 k-points, bands at 8 k-points): 40 s on 16 vCPUs (AMD EPYC).", "r²SCAN+rVV10 single point with independent-particle optics (52 atoms, 48 k-points, 24-point k-mesh for the optics, 197 bands, k·p interpolation between the k-points): 33 s on 16 vCPUs (AMD EPYC).", "r²SCAN+rVV10 single point with independent-particle optics (52 atoms, 48 k-points, 1 k-point for the optics, 70 empty bands): 54 s on 16 vCPUs (AMD EPYC).", "Together these used 34 vCPU-minutes."]}}